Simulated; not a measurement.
{"formula": "SrAu5", "space_group": "R32", "property": "orbital make-up of the electronic states", "method": {"name": "r²SCAN, with Löwdin's projections of the states", "program": "our DFT code", "known_error": "In our tests on 61 crystals, our DFT code and VASP agreed within 0.05 eV on a centre and 1 point on a share nine times in ten, but another choice of orbitals often changes a share by 10 to 60% of itself, and typically moves a centre by 0.1 eV, or by 0.3 for an early metal's d and 0.7 for a metal's p."}, "notes": ["Our DFT code projects the states on free atoms' orbitals, made orthogonal by Löwdin's method, and our own script averages over energy, so counts and shares are approximate.", "A shell's centre is the mean energy of the middle 80% of its filled states, over all its element's atoms, and its marks are the means around their 10% and 90% points. Its count includes its share of the bonds, so a formally empty shell has one too.", "Energies are from the Fermi level, and states are counted down to −12 eV. A shell may have gaps between its marks, so its centre is a mean and needn't be a level. Weight in a distant band can pull a mark far out, and the centre too.", "Densities of states are of both spins, and are converged to about 5%, except beside narrow peaks and in dips. Those at the Fermi level are averaged over about 0.1 eV, so beside a steep edge they take in its tail.", "The empty d shell of Sr is projected on for the shares, and not for the counts.", "The d shell of Sr is wide enough to take in part of the neighbours' states, so its weight at the Fermi level can be too high.", "These states are calculated without spin–orbit coupling, which would split Au 5d."], "caution": "Some of these results are doubtful; see the notes after them.", "values": {"filled_shells": {"Au 5d": {"electrons_per_atom": 9.8, "centre_eV": -4.04, "lower_mark_eV": -5.6, "upper_mark_eV": -2.3}}, "states_at_the_fermi_level_per_eV_per_atom": 0.26, "mean_states_per_eV_per_atom_in_ranges_from_the_fermi_level": {"−1.5 to 0 eV": 0.31, "−0.3 to 0 eV": 0.26, "0 to 0.3 eV": 0.26, "0 to 1.5 eV": 0.3}, "shares_at_the_fermi_level_percent": {"Sr 4d": 23, "Au 5d": 21, "the rest": 56}, "states_at_the_fermi_level_per_eV_per_atom_of_its_element": {"Sr 4d": 0.35, "Au 5d": 0.064}}, "structure": {"cell": {"a": 6.278, "c": 11.672}, "sites": [["Sr", "3a", 0, 0, 0], ["Au", "6c", 0, 0, 0.2936], ["Au", "9e", 0.7434, 0, 0.5]], "relaxed_in": "r²SCAN", "starting_structure": "a guess, made by putting other elements into another crystal's structure, and relaxing or resizing it with learned potentials"}, "ground_state": {"method": "r²SCAN", "program": "our DFT code", "energy_above_hull_meV_per_atom": 175, "magnetic_order": "none"}, "notes_on_the_results": {"notes": ["Within 1.5 eV of the Fermi level the density of states, per eV and atom and averaged over about 0.1 eV, is highest (0.39) at the upper end of that range. Within 1.5 eV of the Fermi level it is lowest (0.25) at +1.15 eV.", "The rest of the states lies in shells that aren't named, such as most elements' outer s, or in no orbital, as between the atoms. At the Fermi level it is so large that the named shells are a poor description. Most metals' empty p shells aren't projected on, so their neighbours' counts and shares take in part of that weight.", "The remaining notes are on the crystal's structure and ground state.", "The crystal's relaxation moved far from the starting structure.", "The crystal lies 175 meV per atom above another structure of this formula, a measured one (COD 1510572) in space group P6/mmm."]}, "run_times": {"this_property": ["Our DFT code, r²SCAN single point with density of states, 2 runs (6 atoms, 7×7×7 k-mesh, 13×13×13 k-mesh for the density of states): 2.0 min each on 4 vCPUs (Intel Xeon).", "Of these, the runs added for the analysis of the shells (methods run: r²SCAN) used 8.2 vCPU-minutes.", "Of these, the runs added for the analysis of the Fermi level (methods run: r²SCAN) used 8.2 vCPU-minutes.", "A calculation may also rest on runs that weren't added for it."]}}